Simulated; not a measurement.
{"formula": "BaCuBr3", "space_group": "P2_1/c", "property": "effective masses", "method": {"name": "r²SCAN+rVV10 without spin–orbit coupling or phonons, as the bare bands' conductivity masses, averaged over each edge's carriers at 300 K", "program": "The DFT code and BoltzTraP2 26.3.1", "known_error": "We have no test on bands as narrow as its holes', whose masses depend strongly on the functional, and whose real carriers often hop as small polarons, while in our tests the electrons' masses of 12 semiconductors were 8% off HSE06's."}, "notes": ["A carrier's mass is the harmonic mean over directions.", "The distance to the next band is the least at one k-point, among the states within 0.1 eV of the edge.", "A density-of-states mass gives the effective density of states at 300 K, and can lie under the conductivity mass where a band isn't parabolic.", "The remaining notes are on the crystal's structure and ground state.", "r²SCAN binds monovalent Cu in halides too weakly against divalent Cu and the metal, by 0.3 to 0.5 eV for each Cu atom in our tests against measurement. So it makes the real CuCl, CuBr and CuI unstable, and halides with less Cu too stable.", "r²SCAN+rVV10 puts Cu's and Ag's filled d levels too high, so such a compound's gap is typically 1 to 2 eV too narrow, and can close."], "values": {"electron_mass_mₑ": 0.43, "electron_masses_by_direction_mₑ": {"at 9° from [10−1]": 0.45, "across that direction": 0.42}, "electron_density_of_states_mass_mₑ": 0.41, "effective_density_of_conduction_states_at_300_K_per_cm3": 6.6e+18, "conduction_bottom_at": "Γ", "distance_to_the_next_conduction_band_eV": 0.63, "hole_mass_mₑ": 16, "hole_masses_by_direction_mₑ": {"at 7° from c": 13, "along b": 15, "at 7° from the normal to the bc plane": 26}, "hole_density_of_states_mass_mₑ": 10, "effective_density_of_valence_states_at_300_K_per_cm3": 8.2e+20, "valence_top_at": "Γ", "distance_to_the_next_valence_band_eV": 0.0}, "structure": {"cell": {"a": 6.65, "b": 9.135, "c": 11.766, "beta": 124.46}, "sites": [["Ba", "4e", 0.1816, 0.1139, 0.2572], ["Cu", "4e", 0.0926, 0.6224, 0.0241], ["Br", "4e", 0.0922, 0.1642, 0.9512], ["Br", "4e", 0.3279, 0.6919, 0.9361], ["Br", "4e", 0.3085, 0.0303, 0.7233]], "relaxed_in": "r²SCAN+rVV10", "starting_structure": "a calculated one from the Alexandria database"}, "ground_state": {"method": "r²SCAN+rVV10", "program": "dft", "energy_above_hull_meV_per_atom": 23, "magnetic_order": "none"}, "notes_on_the_results": {"notes": ["The interpolation failed our checks on a uniform k-mesh of 112 points, so these masses are from one of 240, with any finer points near the band edges."]}, "run_times": {"this_property": ["r²SCAN+rVV10 single point with band energies, 11 runs (20 atoms, 16 k-points): from 15 s (bands at 146 k-points) to 73 s (bands at 453 k-points) on 16 vCPUs, summing to 5.8 min.", "r²SCAN+rVV10 single point with band energies (20 atoms, 16 k-points, bands at 1 k-point): 7 s on 4 vCPUs (AMD EPYC).", "BoltzTraP2, band interpolation and Boltzmann transport (20 atoms, 11 bands, 284 irreducible k-points): 6 s on 4 vCPUs (Intel Xeon).", "BoltzTraP2, band interpolation and Boltzmann transport (20 atoms, 11 bands, 954 irreducible k-points): 42 s on 32 vCPUs (Intel Xeon).", "Together these used 1.9 vCPU-hours."]}}